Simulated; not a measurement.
{"material": "amorphous SiO₂/largely crystalline HfO₂ with an oxide layer of 50% W and 50% Zr, at 10.9×10¹⁴ cations/cm²", "family": "thinner and thicker dipole layers between amorphous silica and largely crystalline hafnia", "design": {"dopant": "Zr", "codopant": "W", "share": 50, "cations": 12}, "added_cations_1e14_per_cm2": {"W": 5.44, "Zr": 5.44}, "method": "Learned potentials made this structure. NEP89 quenched the two films, and PET-MAD relaxed them, and then, with every mass set to 25 u, melted the middle of the stack at 5000 K, held it at 3200 K for 4.5 ps, cooled it to 1400 K in 9 ps and then to 100 K, and relaxed it. r²SCAN at 500 eV (PAW, Γ point, dipole correction) then relaxed it for up to 12 steps, towards 0.12 eV/Å. Atoms tagged 0 stayed where the potentials put them, and those tagged 2 moved as one body. The undoped stacks' and crystalline oxides' values were calculated beforehand in the DFT code, with the same PAW files. A threshold shift is the vacuum step of a blank, which is the same stack with a layer of HfO₂, less this stack's. The blank's layer has as many cations as this one. What HSE06 adds to the blank is taken from a blank with eight. No cell was tested for whether bonds still join the silica to the hafnia.", "check_against_measurements": "At this dose the method failed its check. With La, Al and Y, mean shifts from the blank were 0.37 V off, where predicting no shift gives 0.29, though the three came out in the measured order. From the stack with no layer, which wasn't the check's zero, they were 0.20 V off. The measured values were interpolated or scaled from other doses, and the other elements and quantities are unchecked at this one. No measured shift was compared for W. No measured shift was compared for Zr.", "limits": "There is no silicon channel, gate metal or fixed charge, and the layer was put at the interface by hand. The potentials have no explicit long-range electrostatics. PET-MAD's energies favour large dipoles more than r²SCAN's do, so it probably exaggerates differences between layers. The slab's free faces can set its gap. The melt's height is fixed by an assumed volume for each oxide, which the added thickness mostly repeats.", "note": "This is one small glass. Its step scatters from glass to glass by 0.6 to 1.2 V, depending on the layer, so only the mean of many is a prediction. A state's shares are as the DFT code divides it among the atoms, and another division would give other shares.", "zero_of_the_shifts": "The blank only adds HfO₂ to HfO₂, which should shift nothing, yet its vacuum step lies 0.41 ± 0.05 V from that of the stack with no layer, for an unknown cause. So the zero of these shifts is unsure by about that much, and those from the blank were mostly more negative than the measured ones. This layer's mean shift is negative from the blank and positive from the stack with no layer, so the calculation doesn't show which way it moves a threshold.", "threshold_shift_of_all_cells_V": {"mean": -0.16, "standard_error": 0.068, "cells": 128, "mean_from_the_stack_with_no_layer": 0.25}, "r2SCAN": {"vacuum_step_hafnia_less_silica_eV": -0.11, "slab_gap_eV": 2.344, "highest_filled_state_shares": {"O": 0.94, "Si": 0.0, "Hf": 0.05, "Zr": 0.0, "W": 0.0}, "lowest_empty_state_shares": {"O": 0.34, "Si": 0.0, "Hf": 0.01, "Zr": 0.14, "W": 0.5}, "threshold_shift_V": -0.902, "largest_force_left_eV_per_angstrom": 0.096, "dopants": {"W": {"effective_coordination_number": 4.44, "oxygen_bond_angstrom": 1.824, "share_of_its_oxygens_on_Si": 0.11, "share_of_its_oxygens_on_Hf": 0.22}, "Zr": {"effective_coordination_number": 5.54, "oxygen_bond_angstrom": 2.096, "share_of_its_oxygens_on_Si": 0.11, "share_of_its_oxygens_on_Hf": 0.43}}, "Si_O_Si_bridges": 45, "oxygens_on_one_Si": 6, "O_O_bonds": 0}, "structure_from_the_learned_potentials": {"cell_angstrom": [10.5, 10.5, 32.0], "elements": "O O Si O O O O O O Si Si O Si Si Si O O O Si O O O Si O O O Si Si O O Si O O O Si O Si O O Si O O O O O Si O Si O Si Si O O Si Si Si O O O O O Si O O O O Si Si O O O O Hf O O Hf Hf O O Hf O O O Hf O O O O O O O O O Hf O O O Hf Hf O O Hf O Hf O O Hf O Hf O Hf O O O Hf O Hf Hf O O O O O Hf Hf O Hf Hf Hf Hf O O O O O O Hf O O O O Hf O O O O O Zr W O O O O O O Zr O O Zr O O O W O Zr O O O O W O W Zr O O O O O W O O O O O W Zr", "tags": "011110111000001011111011111000010110111000100010011000110110111011010101211221211111222112112222112221111222212121111222221121121111112211222222111111111111111111111111111111111111111111", "positions_angstrom": [[4.499, 5.243, 8.247], [10.04, 2.881, 9.888], [5.291, 3.616, 11.941], [5.56, 4.826, 12.985], [3.353, 8.42, 11.832], [5.368, 9.921, 8.077], [5.472, 7.344, 12.861], [8.585, 9.864, 10.404], [9.408, 2.076, 16.938], [0.792, 3.009, 8.898], [7.914, 2.068, 6.623], [8.447, 5.785, 8.756], [2.76, 0.124, 5.883], [0.438, 2.083, 6.113], [8.678, 6.116, 10.358], [2.792, 8.955, 5.469], [1.114, 3.621, 11.941], [9.499, 7.484, 10.229], [7.413, 5.514, 15.863], [7.47, 6.253, 11.53], [0.86, 9.238, 10.706], [0.823, 3.657, 5.728], [4.897, 8.011, 11.5], [6.352, 0.916, 10.079], [8.661, 4.453, 15.896], [8.024, 2.149, 14.555], [10.075, 3.553, 11.372], [3.788, 9.513, 8.27], [1.086, 4.467, 8.179], [6.609, 2.054, 5.618], [2.963, 7.455, 6.3], [4.886, 6.91, 10.289], [4.731, 3.863, 5.993], [6.388, 2.567, 12.408], [4.462, 5.402, 9.844], [4.02, 1.155, 5.464], [2.514, 3.596, 11.086], [9.541, 8.697, 12.544], [6.02, 9.143, 11.162], [8.201, 5.135, 7.3], [9.337, 1.757, 5.87], [6.716, 5.608, 6.73], [7.421, 6.188, 14.266], [8.079, 3.522, 7.327], [2.84, 0.066, 7.502], [6.01, 0.874, 8.493], [5.498, 4.275, 10.456], [5.057, 2.26, 6.151], [9.622, 5.495, 6.529], [9.084, 2.846, 15.576], [7.785, 1.968, 12.954], [3.342, 8.028, 7.777], [1.396, 0.926, 5.423], [5.08, 5.308, 6.718], [2.422, 9.548, 11.091], [6.498, 6.109, 12.86], [7.493, 1.018, 7.814], [2.37, 0.318, 12.106], [3.766, 3.039, 11.977], [1.676, 6.366, 6.317], [3.015, 5.055, 10.525], [7.132, 10.324, 11.026], [9.627, 5.068, 11.119], [4.261, 6.503, 5.92], [3.346, 9.8, 9.796], [4.825, 3.077, 19.357], [0.707, 5.04, 6.666], [9.781, 8.886, 10.954], [0.707, 1.94, 7.695], [2.138, 2.701, 9.783], [5.08, 1.998, 7.763], [7.591, 0.436, 12.468], [9.131, 4.716, 25.038], [7.02, 8.775, 14.504], [7.546, 10.368, 20.728], [3.88, 2.13, 26.144], [7.38, 2.13, 26.146], [5.645, 0.374, 19.247], [5.628, 6.079, 26.519], [1.87, 8.968, 21.254], [2.007, 10.234, 22.881], [5.261, 7.808, 22.071], [2.248, 7.836, 19.572], [9.161, 9.089, 20.625], [0.376, 8.853, 24.762], [9.132, 3.274, 26.568], [3.879, 8.852, 24.759], [2.486, 1.953, 14.767], [2.744, 1.673, 20.484], [3.883, 6.13, 24.56], [5.531, 4.999, 22.907], [10.422, 7.947, 21.667], [7.374, 8.851, 24.761], [9.124, 9.965, 25.046], [7.377, 6.132, 24.56], [9.125, 0.83, 26.518], [2.181, 4.94, 22.939], [0.538, 6.231, 22.508], [5.627, 9.968, 25.049], [7.384, 3.602, 24.752], [2.128, 3.272, 26.562], [0.388, 1.19, 22.379], [5.638, 0.062, 22.635], [5.645, 4.123, 21.073], [9.484, 4.929, 22.711], [0.38, 6.133, 24.559], [5.632, 4.718, 25.037], [5.628, 0.834, 26.525], [0.376, 7.375, 26.149], [7.062, 2.655, 21.453], [3.878, 7.376, 26.148], [3.733, 9.886, 20.879], [9.123, 8.52, 26.573], [7.506, 5.08, 20.773], [8.925, 3.65, 21.221], [2.307, 7.509, 22.519], [5.729, 9.17, 20.78], [0.378, 2.129, 26.142], [2.127, 6.076, 26.515], [3.882, 3.6, 24.75], [2.128, 0.83, 26.515], [0.375, 0.882, 24.559], [9.566, 4.706, 19.156], [7.53, 0.977, 22.486], [7.374, 7.376, 26.15], [1.069, 5.532, 20.754], [2.37, 3.686, 21.211], [2.127, 9.964, 25.043], [7.95, 6.137, 19.143], [4.031, 6.361, 22.518], [9.819, 7.375, 19.086], [4.966, 7.874, 19.251], [2.011, 2.272, 22.795], [7.516, 7.857, 20.181], [3.885, 0.882, 24.561], [2.127, 8.519, 26.571], [3.675, 1.026, 22.357], [4.797, 8.187, 16.549], [7.375, 0.882, 24.562], [0.38, 3.602, 24.748], [5.625, 8.523, 26.577], [2.131, 4.716, 25.037], [9.128, 6.078, 26.517], [5.63, 3.276, 26.563], [2.008, 9.542, 14.743], [3.803, 4.461, 17.032], [6.772, 2.552, 17.574], [3.753, 1.141, 18.877], [0.375, 5.178, 15.457], [3.878, 5.208, 20.859], [0.744, 4.22, 17.123], [0.37, 2.83, 20.873], [0.373, 10.335, 20.72], [8.967, 9.7, 18.477], [6.843, 10.336, 16.827], [7.498, 0.936, 18.542], [3.326, 9.834, 17.948], [0.993, 9.151, 17.588], [2.512, 2.995, 16.476], [0.065, 0.725, 13.828], [2.708, 6.64, 17.501], [9.494, 8.91, 15.758], [5.82, 9.438, 15.685], [2.021, 5.049, 14.985], [1.13, 5.803, 18.777], [10.46, 3.412, 14.816], [8.867, 2.055, 19.549], [1.925, 3.971, 19.149], [7.778, 6.622, 16.987], [5.37, 3.778, 17.666], [4.381, 2.817, 21.977], [3.567, 8.071, 18.176], [0.119, 2.76, 18.663], [9.101, 10.131, 22.766], [0.128, 6.612, 16.83], [4.256, 2.092, 17.114], [10.09, 6.339, 14.282], [1.724, 1.728, 17.825], [9.978, 8.447, 17.462], [9.023, 2.753, 12.266], [4.834, 0.026, 14.811], [6.1, 4.659, 16.051], [9.174, 2.214, 22.701], [6.146, 5.133, 18.665], [1.771, 0.508, 13.891], [8.854, 7.969, 14.167]]}, "structure_after_r2SCAN": {"cell_angstrom": [10.5, 10.5, 32.0], "elements": "O O Si O O O O O O Si Si O Si Si Si O O O Si O O O Si O O O Si Si O O Si O O O Si O Si O O Si O O O O O Si O Si O Si Si O O Si Si Si O O O O O Si O O O O Si Si O O O O Hf O O Hf Hf O O Hf O O O Hf O O O O O O O O O Hf O O O Hf Hf O O Hf O Hf O O Hf O Hf O Hf O O O Hf O Hf Hf O O O O O Hf Hf O Hf Hf Hf Hf O O O O O O Hf O O O O Hf O O O O O Zr W O O O O O O Zr O O Zr O O O W O Zr O O O O W O W Zr O O O O O W O O O O O W Zr", "tags": "011110111000001011111011111000010110111000100010011000110110111011010101211221211111222112112222112221111222212121111222221121121111112211222222111111111111111111111111111111111111111111", "positions_angstrom": [[4.499, 5.243, 8.247], [10.024, 2.919, 9.862], [5.27, 3.666, 11.948], [5.65, 4.83, 13.007], [3.314, 8.484, 11.818], [5.368, 9.921, 8.077], [5.393, 7.329, 12.816], [8.547, 9.907, 10.342], [9.481, 2.207, 16.77], [0.792, 3.009, 8.898], [7.914, 2.068, 6.623], [8.447, 5.785, 8.756], [2.76, 0.124, 5.883], [0.438, 2.083, 6.113], [8.667, 6.171, 10.341], [2.792, 8.955, 5.469], [1.077, 3.671, 11.907], [9.479, 7.539, 10.18], [7.447, 5.66, 15.801], [7.457, 6.343, 11.497], [0.855, 9.297, 10.582], [0.823, 3.657, 5.728], [4.852, 8.055, 11.477], [6.322, 0.937, 10.074], [8.684, 4.596, 15.832], [7.987, 2.292, 14.483], [10.042, 3.608, 11.34], [3.788, 9.513, 8.27], [1.086, 4.467, 8.179], [6.609, 2.054, 5.618], [2.963, 7.455, 6.3], [4.826, 6.98, 10.24], [4.731, 3.863, 5.993], [6.319, 2.544, 12.342], [4.427, 5.456, 9.836], [4.02, 1.155, 5.464], [2.485, 3.652, 11.077], [9.604, 8.833, 12.464], [6.008, 9.166, 11.17], [8.201, 5.135, 7.3], [9.337, 1.757, 5.87], [6.716, 5.608, 6.73], [7.436, 6.313, 14.21], [8.079, 3.522, 7.327], [2.84, 0.066, 7.502], [6.01, 0.874, 8.493], [5.468, 4.358, 10.478], [5.057, 2.26, 6.151], [9.622, 5.495, 6.529], [9.094, 3.006, 15.445], [7.744, 2.023, 12.901], [3.342, 8.028, 7.777], [1.396, 0.926, 5.423], [5.08, 5.308, 6.718], [2.395, 9.602, 11.051], [6.499, 6.169, 12.835], [7.493, 1.018, 7.814], [2.31, 0.39, 12.034], [3.729, 3.137, 11.996], [1.676, 6.366, 6.317], [2.971, 5.104, 10.488], [7.114, 10.352, 11.016], [9.616, 5.129, 11.098], [4.261, 6.503, 5.92], [3.367, 9.834, 9.787], [4.862, 3.176, 19.208], [0.707, 5.04, 6.666], [9.778, 8.957, 10.87], [0.707, 1.94, 7.695], [2.135, 2.718, 9.789], [5.08, 1.998, 7.763], [7.598, 0.474, 12.444], [9.234, 4.871, 24.85], [6.997, 8.883, 14.309], [7.614, 10.567, 20.54], [3.983, 2.284, 25.955], [7.483, 2.285, 25.957], [5.707, 0.506, 19.072], [5.732, 6.234, 26.33], [1.961, 9.123, 21.082], [2.103, 10.406, 22.684], [5.29, 7.976, 21.866], [2.327, 7.975, 19.397], [9.243, 9.288, 20.555], [0.479, 9.008, 24.574], [9.236, 3.429, 26.379], [3.982, 9.007, 24.571], [2.455, 2.072, 14.667], [2.787, 1.81, 20.333], [3.987, 6.285, 24.372], [5.619, 5.155, 22.701], [10.513, 8.092, 21.5], [7.477, 9.006, 24.572], [9.227, 10.12, 24.857], [7.481, 6.287, 24.372], [9.228, 0.985, 26.329], [2.291, 5.103, 22.743], [0.641, 6.383, 22.329], [5.73, 10.123, 24.86], [7.487, 3.757, 24.563], [2.232, 3.426, 26.373], [0.509, 1.373, 22.194], [5.723, 0.214, 22.446], [5.74, 4.295, 20.876], [9.599, 5.066, 22.547], [0.483, 6.288, 24.37], [5.735, 4.873, 24.848], [5.731, 0.988, 26.336], [0.48, 7.53, 25.96], [7.146, 2.834, 21.287], [3.981, 7.531, 25.96], [3.806, 10.059, 20.668], [9.227, 8.675, 26.384], [7.62, 5.279, 20.684], [9.017, 3.816, 21.073], [2.392, 7.67, 22.334], [5.816, 9.321, 20.59], [0.481, 2.284, 25.954], [2.23, 6.231, 26.326], [3.985, 3.755, 24.562], [2.231, 0.985, 26.327], [0.479, 1.036, 24.37], [9.63, 4.848, 19.003], [7.601, 1.155, 22.302], [7.477, 7.531, 25.961], [1.144, 5.668, 20.573], [2.461, 3.849, 21.011], [2.23, 10.118, 24.855], [8.014, 6.296, 19.042], [4.106, 6.495, 22.336], [9.886, 7.504, 18.925], [5.043, 8.017, 19.048], [2.108, 2.455, 22.629], [7.594, 8.042, 20.044], [3.989, 1.036, 24.372], [2.231, 8.674, 26.382], [3.778, 1.196, 22.19], [4.806, 8.308, 16.328], [7.478, 1.037, 24.373], [0.483, 3.756, 24.56], [5.728, 8.678, 26.389], [2.235, 4.87, 24.848], [9.231, 6.233, 26.328], [5.734, 3.431, 26.375], [1.95, 9.66, 14.673], [3.87, 4.574, 16.892], [6.828, 2.658, 17.391], [3.789, 1.235, 18.748], [0.395, 5.322, 15.283], [3.962, 5.37, 20.657], [0.784, 4.336, 16.93], [0.45, 2.976, 20.684], [0.455, 10.479, 20.534], [9.007, 9.844, 18.322], [6.839, 10.453, 16.651], [7.563, 1.038, 18.39], [3.388, 9.957, 17.768], [1.029, 9.295, 17.444], [2.571, 3.129, 16.375], [0.02, 0.859, 13.758], [2.765, 6.748, 17.328], [9.48, 9.026, 15.639], [5.814, 9.58, 15.494], [2.03, 5.212, 14.777], [1.194, 5.934, 18.591], [10.413, 3.588, 14.608], [8.908, 2.202, 19.37], [2.004, 4.121, 18.936], [7.806, 6.785, 16.9], [5.426, 3.859, 17.537], [4.467, 2.974, 21.768], [3.615, 8.191, 18.002], [0.147, 2.901, 18.491], [9.164, 10.262, 22.55], [0.167, 6.745, 16.659], [4.303, 2.192, 16.967], [10.075, 6.46, 14.116], [1.762, 1.86, 17.704], [10.012, 8.583, 17.341], [8.95, 2.815, 12.18], [4.822, 0.164, 14.613], [6.13, 4.816, 15.966], [9.269, 2.348, 22.517], [6.238, 5.173, 18.61], [1.725, 0.625, 13.82], [8.85, 8.098, 14.057]]}, "run_times": ["melt and quench of 2 cells with the learned potential PET-MAD, 64 runs (186 atoms): 4,592 to 6,851 s each on 4 vCPUs (AMD EPYC).", "r²SCAN relaxation, 128 runs (186 atoms): 148 to 1,033 s each on 16 vCPUs (AMD EPYC, Intel Xeon).", "HSE06 single point, 4 runs (186 atoms): 611 to 1,264 s each on 16 vCPUs (AMD EPYC, Intel Xeon)."]}